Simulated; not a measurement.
{"formula": "NbNi3", "space_group": "Pmmn", "property": "relaxed structure and ground state", "method": {"name": "r²SCAN-L", "program": "VASP 6.6.1", "in_general": "The crystal is relaxed with density functional theory in VASP, a plane-wave PAW code, using r²SCAN-L, a meta-GGA functional that takes the density's Laplacian in place of the orbitals' kinetic energy, with spin. DFT starts from a learned potential's guess (PET-MAD or PET-OMat) where that lies near the starting structure, and from the starting structure too where the guess goes far. A few collinear magnetic orders are tried wherever a moment survives, and the relaxation keeps the starting symmetry unless such an order lowers it. All this is at 0 K, for perfectly ordered crystals, without zero-point energy, spin–orbit coupling, a Hubbard U or long-range dispersion forces. VASP gives the energies, forces and stresses, and our own optimiser moves the atoms and the cell, with the stress corrected for the finite cutoff. With moments it converges badly in VASP at these settings. In our tests on 16 small magnets a tenth of its runs failed, and only four crystals had a result after four or more hours on 16 CPUs. Four elements that it doesn't take here converged in it to energies that seem too low by over 0.1 eV per atom, and a compound could do the same.", "caveats": ["In our tests this functional took one or more elements, which it isn't run on, to energies that seem too low by over 0.1 eV per atom. A compound could do the same."]}, "structure": {"origin_choice": 2, "cell": {"a": 4.236, "b": 5.099, "c": 4.537}, "sites": [["Nb", "2a", 0.25, 0.25, 0.1506], ["Ni", "2b", 0.25, 0.75, 0.1824], ["Ni", "4e", 0.25, 0.0007, 0.6584]], "relaxed_in": "r²SCAN-L", "starting_structure": "a measured one from the Crystallography Open Database", "before_relaxation": {"space_group": "Pmmn", "origin_choice": 2, "cell": {"a": 4.25, "b": 5.11, "c": 4.54}, "sites": [["Nb", "2a", 0.25, 0.25, 0.167], ["Ni", "2b", 0.25, 0.75, 0.167], ["Ni", "4e", 0.25, 0, 0.667]]}}, "values": {"volume_Å3_per_atom": 12.25, "density_g_per_cm3": 9.12, "formation_energy_eV_per_atom": -0.285, "band_gap_eV": 0.0, "magnetic_order": "none"}, "measured": ["Measured at an unlisted temperature: a = 4.250 Å, b = 5.110 Å and c = 4.540 Å (Zhurnal Neorganicheskoi Khimii 3, 1626, 1958; COD 1522733). The relaxed volume is 0.6% smaller. In the measured cell, the relaxed fractional coordinates put every atom within 0.08 Å of its measured place."], "notes_on_the_results": {"notes": ["Relaxed NbNi₃: space group Pmmn, 8 atoms in the primitive cell, 12.25 Å³ per atom, 9.12 g/cm³", "Neighbours: Nb has 12 Ni at 2.55 to 2.63 Å [anticuboctahedron]. Ni1 has 8 Ni (2 at 2.51, 4 at 2.57 and 2 at 2.70 Å) and 4 Nb (2 at 2.55 and 2 at 2.60 Å) [anticuboctahedron]. Ni2 has 8 Ni at 2.51 to 2.70 Å and 4 Nb (1 at 2.57, 2 at 2.62 and 1 at 2.63 Å) [anticuboctahedron]. The shortest Nb–Nb distance is 3.59 Å.", "Formation energy: −0.285 eV per atom, from bcc Nb (space group Im-3m) and ferromagnetic fcc Ni (space group Fm-3m).", "Magnetism: no moments. No lower state came from starting with parallel or opposed spins.", "Band gap (r²SCAN-L): none, so it is a metal. The density of states at the Fermi level, averaged over about 0.1 eV, is 0.67 per eV per atom."]}, "run_times": {"this_calculation": ["VASP, r²SCAN-L single point, 2 runs (8 atoms, light settings): 6.0 min (240 k-points) and 6.5 min (48 k-points, spin-polarised) on 4 vCPUs (AMD EPYC).", "VASP, r²SCAN-L single point, 10 runs: from 3.1 min (8 atoms, 240 k-points, spin-polarised, light settings) to 14 min (16 atoms, 120 k-points, spin-polarised, light settings) on 16 vCPUs, summing to 61 min.", "The learned potential PET-OMat, finite-difference Hessian to precondition DFT's relaxation, 2 runs (8 atoms): 8 to 9 s each on 4 vCPUs.", "VASP, r²SCAN-L relaxation, 2 runs (8 atoms, 3 steps): 7.6 min (200 k-points) and 11 min (490 k-points) on 16 vCPUs (AMD EPYC).", "VASP, r²SCAN-L single point with band energies (8 atoms, 480 k-points, bands at 220 k-points): 7.4 min on 16 vCPUs (AMD EPYC).", "Together these used 24 vCPU-hours."]}}